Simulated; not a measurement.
{"property": "capture of carriers at a defect's level", "host": "wurtzite AlN", "formula": "AlN", "space_group": "P6_3mc", "defect": "Li on a site of Al next to S on a site of N", "symbol": "Li_Al–S_N", "level": "(+2/+1)", "series": ["Capture at the levels of Li_Al–S_N in wurtzite AlN", "Capture at the (+2/+1) level of Li_Al in wurtzite AlN, alone and with a neighbouring defect", "Capture at the (+2/+1) level of S_N in wurtzite AlN, alone and with a neighbouring defect"], "method": "Every value is calculated by DFT, and not measured, in our plane-wave PAW DFT code. Each is under its method's name: the screened hybrid HSE06; DD-r²SCAN, which is r²SCAN with a share of 1/ε∞ = 0.236 of unscreened exact exchange; the middle-range hybrid HISS; or plain r²SCAN, whose gap is too narrow. The cell has 160 sites, on r²SCAN's lattice, with one mean-value k-point and smooth cutoffs centred on 480 eV (HSE06 and HISS) and 510 eV (DD-r²SCAN and r²SCAN). Each charge's start came from a search of many sites, shapes and spins in r²SCAN and HSE06, on an earlier build. HSE06 relaxed those starts. To find two states that a downhill path joins, one charge's structure is then given the other charge and relaxed. Each method relaxed both states at those spins, and followed each along the line through the minima, with closed shells kept unpolarised. Lower electronic states were searched for at both minima's structures, and not at the other points. The points take a looser SCF tolerance than the default, which moved a test's energy by under 0.2 meV. Where the carrier leaves its orbital on the defect, the difference of the two curves is extended as a straight line. Levels have Kumagai and Oba's correction (Phys. Rev. B 89, 195205), and count from that method's own band edges. The ions beyond the cell are added, as a second vibration that a point charge displaces, to the relaxation energies, Huang–Rhys factors, light, barriers and cross-sections. Cross-sections follow Alkauskas, Yan and Van de Walle (Phys. Rev. B 90, 075202), on each method's anharmonic curves. All take HSE06's electron–phonon coupling with the bands within 26 meV of the edge, uncorrected for the cell's charge, and a point charge's Sommerfeld factor at HSE06's harmonic mean mass. That analysis is by our own code. There is no spin–orbit coupling, dispersion term, vibrational entropy or narrowing of the gap by vibrations.", "lab_check": {"result": "This kind missed most of the marks that were set before it was compared with measurements. Only its levels passed. The figures are HSE06's, mostly for Si, Ge and GaN, and no gate oxide or silicon nitride was checked.", "levels": "Passed in HSE06 and DD-r²SCAN, and missed in the other two. 55 of 57 were found, and missed by 0.13 eV on average (10% of the gap), and by up to 0.67. DD-r²SCAN's missed by 0.13, HISS's by 0.18 and r²SCAN's by 0.28. Differences within a host missed by 0.14 eV, which is 90% of their mean size, though those over 0.2 eV had the right sign in 93% of pairs. The only three in oxides (Ga₂O₃ and ZnO) were all about 0.4 eV too shallow (34 to 71% of their depth). HSE06's gaps of GaN and AlN are 8% too narrow, and the other hybrids' 5 to 16% too wide. Oxides' gaps may be further off.", "relaxation_energies": "Missed. 20 were too large by 0.17 eV on average (53% of the measured mean), as an offset and not a factor, and the other hybrids' were larger still. In GaN about 0.07 eV of that comes from how the measured ones are defined. Changes within a host were good to 28%, and those over 0.1 eV had the right sign in 96% of pairs. Ten phonon energies were 37% too low, largely as they leave out the ions beyond the cell.", "light": "Missed. All 16 energies were too low, by 0.45 eV on average (17%; DD-r²SCAN's missed by 12% and HISS's by 11%) and by up to 1.3 in ZnO, though changes over 0.2 eV within a host all had the right sign. Ten widths in GaN were within 11% on average, but their order was unreliable.", "cross_sections": "Missed badly. 30 of 44 got a value. The 16 that release under three times their relaxation energy were off by a median factor of 10, and by up to 10⁵. The other 14 were off by a median factor of about 6,000, and by up to 10¹⁰ or more, nearly all too low, as were all 7 at attractive centres.", "barriers": "Missed. The cross-sections' own had a value for only 11, which missed by 0.02 eV on average, or as much as their size. Of the 16 classical barriers on the curves, 8 were under 0.1 eV, and the rest were 0.12 to 2.3 eV. So a high barrier or a small cross-section here doesn't show that the real capture is slow."}, "known_error": "A random sample, of 69 levels of 25 defects, was repeated in HSE06 in a cell about twice as large, at one k-point. In gaps over 2 eV the levels moved by 0.3% of the gap on average, the relaxation energies by 1.5% of their mean and the barriers by 5% of theirs. In narrower gaps those were 1.3%, 7% and 27%, the last mostly in a few cases. Cross-sections typically moved under twofold, but at worst by over 10⁵ (in Ge). By the later, fuller set of those repeats, about one in nine distances between the minima, and one in seven Huang–Rhys factors, moved by 10% or more. Searching 26 crossings in all coordinates changed their barriers by about 20% of their mean, and lowered 5 by over 0.1 eV. In a small cell, VASP's HSE06 repeated 172 sums of the two relaxation energies to 0.3% of their mean in the wider gaps, and to 0.5% in the narrower. In one more it ended in another electronic state, and was 55% higher. A barrier that rests on an extended curve is rough. Searching 61 defects again, with three times the random moves, found a lower state at 7 of their 183 stable charges (4%).", "definitions": "Q is the mass-weighted distance along the straight line from the higher charge's minimum (x = 0) to the lower's (x = 1). A charge's relaxation energy is its energy at the other's structure above its own minimum. Its phonon energy is from the cell's curvature along Q about that minimum, and its Huang–Rhys factor counts the phonons in its relaxation. A barrier on the curves is the least classical energy at which the two states meet, with the carrier at its band's edge. Tunnelling or a crossing off the line can make a real activation energy far lower, and a repulsive centre's field adds to it. Marcus's is (released − λ)²/4λ, for the mean relaxation energy λ, where the two are within twofold. A capture is inverted if it releases more than the final charge's relaxation energy. Light's energies are vertical ones, between the level and that band's edge. They're given where they lie in the gap and both charges keep the carrier on the defect, and don't show that it glows. A width is at half height, for a Gaussian. It takes one vibration along the line for all those in the cell, and so is narrower than they would give wherever soft and stiff ones both take part. A cross-section is for direct capture by many phonons alone, into one final structure, and is the coefficient over √(3kT/m), with the density-of-states mass. It leaves out capture through excited or hydrogen-like states, other vibrations, Auger capture and light, so a real one can be far larger. The carrier is taken to be in its band, though many oxides trap holes by themselves. A host's atom between the sites, with an empty site beside it, has sometimes just swung aside by about 1 Å, with its bonds whole. A small v is a vacancy.", "notes_with_values_in_HSE06_unless_they_name_another_method": ["Some of these results are doubtful; see the notes after them."], "band_gap_eV": {"HSE06": 5.59, "DD-r²SCAN": 6.65, "HISS": 6.62, "r²SCAN": 4.91}, "level_above_valence_band_eV": {"HSE06": 0.41, "DD-r²SCAN": 0.95, "HISS": 0.86, "r²SCAN": -0.06}, "distance_between_the_minima_u½Å": {"HSE06": 1.36, "DD-r²SCAN": 1.39, "HISS": 1.41, "r²SCAN": 1.24}, "longest_move_of_an_atom_Å": {"HSE06": 0.17, "DD-r²SCAN": 0.18, "HISS": 0.19, "r²SCAN": 0.16}, "part_of_each_relaxation_energy_from_ions_beyond_the_cell_eV": 0.2, "states": [{"charge": 2, "net_spin_μB": 3, "structure_in_HSE06": "One S lies 0.41 Å from a 4-fold site of N, with 3 Al at 2.27 Å and 1 Li at 2.30 Å. One Li lies 0.81 Å from a 4-fold site of Al, with 4 N at 2.05 to 2.19 Å, 1 S at 2.30 Å and 3 Al at 2.58 Å. Those two atoms are 2.30 Å apart.", "relaxation_is_a_rough_one_from_an_extended_curve_in": "r²SCAN", "relaxation_energy_eV": {"HSE06": 0.79, "DD-r²SCAN": 0.88, "HISS": 0.95, "r²SCAN": 0.62}, "phonon_energy_meV": {"HSE06": 51, "DD-r²SCAN": 54, "HISS": 55, "r²SCAN": 49}, "Huang_Rhys_factor": {"HSE06": 13.0, "DD-r²SCAN": 14.0, "HISS": 15.0, "r²SCAN": 10.0}}, {"charge": 1, "net_spin_μB": 2, "structure_in_HSE06": "One S lies 0.32 Å from a 4-fold site of N, with 3 Al at 2.22 to 2.25 Å and 1 Li at 2.27 Å. One Li lies 0.68 Å from a 4-fold site of Al, with 4 N at 1.87 to 2.35 Å, 1 S at 2.27 Å and 1 Al at 2.55 Å. Those two atoms are 2.27 Å apart.", "relaxation_energy_eV": {"HSE06": 0.81, "DD-r²SCAN": 0.94, "HISS": 1.0, "r²SCAN": 0.55}, "phonon_energy_meV": {"HSE06": 57, "DD-r²SCAN": 59, "HISS": 60, "r²SCAN": 54}, "Huang_Rhys_factor": {"HSE06": 12.0, "DD-r²SCAN": 14.0, "HISS": 15.0, "r²SCAN": 8.2}}], "electron_capture": {"reaction": "Li_Al–S_N(+2) + e⁻ → Li_Al–S_N(+1)", "centre": "attractive", "energy_released_eV": {"HSE06": 5.18, "DD-r²SCAN": 5.7, "HISS": 5.75, "r²SCAN": 4.96}, "barrier_rests_on_an_extended_curve_in": "HSE06, DD-r²SCAN, HISS and r²SCAN", "barrier_on_the_curves_eV": {"HSE06": "over 2.5", "DD-r²SCAN": "over 2.5", "HISS": "over 2.5", "r²SCAN": "over 2.5"}, "Marcus's_barrier_eV": {"HSE06": "over 2.5", "DD-r²SCAN": "over 2.5", "HISS": "over 2.5", "r²SCAN": "over 2.5"}, "emitted_light_eV": {"HSE06": 4.37, "DD-r²SCAN": 4.75, "HISS": 4.76, "r²SCAN": 4.42}, "its_width_at_0_K_eV": {"DD-r²SCAN": 0.59, "HISS": 0.61, "r²SCAN": 0.39}, "absorbed_light_that_frees_the_carrier_eV": {"DD-r²SCAN": 6.58}, "doubts_on_the_cross_section": "In HSE06 the capture releases over three times its relaxation energy, where one vibration gives far too little, and other routes usually take over. An attractive centre often captures much faster through its hydrogen-like states.", "direct_multiphonon_cross_section_at_300_K_cm²": {"HSE06": "under 1e-24", "DD-r²SCAN": "under 1e-24", "HISS": "under 1e-24", "r²SCAN": "under 1e-24"}, "in_HSE06": {"coupling_eV_per_u½Å": 0.006, "coupling_taken_at": "Li_Al–S_N(+1)", "Sommerfeld_factor_at_300_K": 22.0}}, "hole_capture": {"reaction": "Li_Al–S_N(+1) + h⁺ → Li_Al–S_N(+2)", "centre": "repulsive", "energy_released_eV": {"HSE06": 0.41, "DD-r²SCAN": 0.95, "HISS": 0.86, "r²SCAN": -0.06}, "barrier_on_the_curves_eV": {"HSE06": 0.05, "DD-r²SCAN": 0.0, "HISS": 0.0}, "Marcus's_barrier_eV": {"HSE06": 0.05, "DD-r²SCAN": 0.0, "HISS": 0.0, "r²SCAN": 0.18}, "emitted_light_eV": {"DD-r²SCAN": 0.07}, "absorbed_light_that_frees_the_carrier_eV": {"HSE06": 1.22, "DD-r²SCAN": 1.89, "HISS": 1.86, "r²SCAN": 0.49}, "direct_multiphonon_cross_section_at_300_K_cm²": {"HSE06": 9.7e-19, "r²SCAN": 4.9e-20}, "in_HSE06": {"coupling_eV_per_u½Å": 0.11, "coupling_taken_at": "Li_Al–S_N(+1)", "Sommerfeld_factor_at_300_K": 0.0011, "coefficient_at_300_K_cm³_per_s": 9e-12, "cross_section_cm²": {"150 K": 9.7e-20, "450 K": 3.1e-18}, "its_activation_energy_near_300_K_eV": 0.08}}, "agreement_between_methods": {"the_level_lies": {"in the gap's lower half": "HSE06, DD-r²SCAN and HISS", "outside the gap": "r²SCAN"}, "the_lower_barrier_on_the_curves_is": {"the hole's": "HSE06, DD-r²SCAN, HISS and r²SCAN"}, "the_electron's_capture_is": {"inverted": "HSE06, DD-r²SCAN, HISS and r²SCAN"}, "the_hole's_capture_is": {"not inverted": "HSE06, HISS and r²SCAN", "inverted": "DD-r²SCAN"}, "range_of_λ_among_the_hybrids_as_percent_of_its_mean": 20}, "atoms_in_HSE06": {"orbital_that_takes_the_carrier": "By Löwdin's projections at x = 0.5 and one k-point, which can make like atoms differ, it has 65% on N2 (mostly p) and 5% on S1 (mostly p), and 3% on the half of the atoms that is furthest from the defect.", "bonds_and_near_distances_that_change_most_Å_from_+2_to_+1": ["N2–Li1 2.048 → 1.869", "N4–Li1 2.190 → 2.351", "Al6–N2 1.936 → 1.827", "Al5–Li1 2.578 → 2.683", "Al4–Li1 2.578 → 2.682", "N2–Al7 1.896 → 1.824"], "columns": "atom | place at x = 0, in Å from the defect's middle | move to x = 1, in Å | moments at x = 0 and 1, in μB | Bader charges likewise", "nearest_atoms": ["S1 | 0.00 0.00 1.15 | -0.05 -0.03 0.09 | 0.17 0.11 | -1.54 -1.59", "Li1 | 0.00 0.00 -1.15 | 0.10 0.05 0.14 | 0.06 0.04 | 0.87 0.86", "N1 | -1.77 1.02 -1.02 | 0.00 0.00 0.01 | 0.67 0.67 | -1.81 -1.81", "N2 | 1.77 1.02 -1.02 | -0.06 -0.03 0.00 | 0.67 0.01 | -1.81 -2.43", "N3 | 0.00 -2.05 -1.02 | -0.01 0.00 0.01 | 0.67 0.67 | -1.81 -1.81", "N4 | 0.00 0.00 -3.34 | 0.01 0.01 -0.02 | 0.01 0.01 | -2.49 -2.48", "Al1 | 1.74 1.01 2.19 | -0.01 -0.01 -0.02 | 0.01 0.01 | 2.46 2.46", "Al2 | -1.74 1.01 2.19 | -0.02 0.00 0.02 | 0.01 0.01 | 2.46 2.46", "Al3 | 0.00 -2.02 2.19 | -0.01 -0.02 0.02 | 0.01 0.01 | 2.46 2.46", "Al4 | 0.00 -1.85 -2.95 | 0.00 0.03 0.01 | 0.03 0.03 | 2.48 2.48", "Al5 | -1.60 0.93 -2.95 | 0.03 -0.01 0.02 | 0.03 0.03 | 2.48 2.48", "Al6 | 1.60 0.93 -2.95 | 0.03 0.02 0.10 | 0.03 0.00 | 2.48 2.48", "Al7 | 1.57 2.77 -0.32 | 0.02 -0.09 -0.05 | 0.02 0.00 | 2.49 2.49"]}, "curves_in_HSE06": {"columns": "x | Q in u½Å | the cell's energy in eV above its own minimum, of Li_Al–S_N(+2) | of Li_Al–S_N(+1). Brackets mark a point that the curve leaves out, as one charge's electrons are changing their state there or before it, and a dash one that wasn't obtained.", "points": ["-2.18 | -2.98 | 2.589 | –", "-1.58 | -2.16 | 1.391 | –", "-1.02 | -1.39 | 0.593 | (1.340)", "-0.49 | -0.66 | 0.137 | (0.813)", "0.00 | 0.00 | 0.000 | (0.606)", "0.25 | 0.34 | 0.037 | 0.378", "0.50 | 0.68 | 0.148 | 0.173", "0.75 | 1.02 | 0.332 | 0.044", "1.00 | 1.36 | 0.586 | 0.000", "1.45 | 1.97 | (1.160) | 0.150", "1.89 | 2.58 | (1.698) | 0.613", "2.33 | 3.17 | – | 1.413", "2.78 | 3.79 | – | 2.613"]}, "host_crystal": {"primitive_cell_Å": ["3.1071 0.0000 0.0000", "-1.5536 2.6908 0.0000", "0.0000 0.0000 4.9789"], "supercell_matrix": [[-4, 0, 0], [1, -2, 2], [2, 5, 0]], "nearest_image_Å": 12.4, "means_over_directions_in_r²SCAN": {"optical_permittivity": 4.24, "static_permittivity": 8.23, "mean_longitudinal_optical_phonon_meV": 113}, "masses_of_one_band_and_valley_in_HSE06": {"electron": {"density_of_states": 0.3, "harmonic_mean": 0.3}, "hole": {"density_of_states": 1.6, "harmonic_mean": 0.64}}}, "notes_on_the_results": {"notes_with_values_in_HSE06_unless_they_name_another_method": ["In the search for starts Li_Al–S_N(+2) had another spin within 0.1 eV, so its spin is undecided.", "In HSE06 the carrier changes its orbital on the defect between the minima. The curves keep to one orbital, so barriers beyond that change are less sure.", "In r²SCAN the level lies outside the gap, so one of the two charges would give up its carrier to a band."]}, "run_times": ["HSE06 relaxation and search for lower electronic states in our DFT code, 3 runs (160 atoms): 18 to 35 s each on one H100.", "HSE06 in our DFT code: both charges' relaxations, the points of both curves, and the searches for lower electronic states (160 atoms): 154 s on one H100.", "HSE06 relaxation of the perfect supercell, and band edges in the primitive cell, in our DFT code (160 atoms): 16 s on one H200.", "HSE06 electron–phonon couplings with the band edges in our DFT code (160 atoms): 102 s on one H100.", "DD-r²SCAN in our DFT code: both charges' relaxations, the points of both curves, and the searches for lower electronic states (160 atoms): 284 s on one H100.", "DD-r²SCAN relaxation of the perfect supercell, and band edges in the primitive cell, in our DFT code (160 atoms): 17 s on one H200.", "HISS in our DFT code: both charges' relaxations, the points of both curves, and the searches for lower electronic states (160 atoms): 204 s on one H100.", "HISS relaxation of the perfect supercell, and band edges in the primitive cell, in our DFT code (160 atoms): 34 s on one H200.", "r²SCAN in our DFT code: both charges' relaxations, the points of both curves, and the searches for lower electronic states (160 atoms): 723 s on 32 vCPUs (AMD EPYC 9755).", "r²SCAN relaxation of the perfect supercell, and band edges in the primitive cell, in our DFT code (160 atoms): 12 s on one H200."]}